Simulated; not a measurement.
{"formula": "La5TeS4", "space_group": "Immm", "property": "orbital make-up of the electronic states", "method": {"name": "r²SCAN+rVV10, with Löwdin's projections of the states", "program": "our DFT code", "known_error": "In our tests on 61 crystals, our DFT code and VASP agreed within 0.05 eV on a centre and 1 point on a share nine times in ten, but another choice of orbitals often changes a share by 10 to 60% of itself, and typically moves a centre by 0.1 eV, or by 0.3 for an early metal's d and 0.7 for a metal's p."}, "notes": ["Our DFT code projects the states on free atoms' orbitals, made orthogonal by Löwdin's method, and our own script averages over energy, so counts and shares are approximate.", "A shell's centre is the mean energy of the middle 80% of its filled states, over all its element's atoms, and its marks are the means around their 10% and 90% points. Its count includes its share of the bonds, so a formally empty shell has one too.", "Energies are from the Fermi level, and states are counted down to −12 eV, or −17 for La 5d, Te 5s, Te 5p and S 3p. A shell may have gaps between its marks, so its centre is a mean and needn't be a level. Weight in a distant band can pull a mark far out, and the centre too.", "Densities of states are of both spins, and are converged to about 5%, except beside narrow peaks and in dips. Those at the Fermi level are averaged over about 0.1 eV, so beside a steep edge they take in its tail.", "The rest of the states lies in shells that aren't named, such as most elements' outer s, or in no orbital, as between the atoms. Most metals' empty p shells aren't projected on, so their neighbours' counts and shares take in part of that weight.", "The d shell of La is wide enough to take in part of the neighbours' states, so its weight in the filled states and at the Fermi level can be too high.", "The f shell of La is empty in the free atom, so its count is mixed in from other states, and its weight in the filled states and at the Fermi level depends much on the projection.", "These states are calculated without spin–orbit coupling, which would split Te 5p."], "structure": {"cell": {"a": 4.208, "b": 6.025, "c": 21.253}, "sites": [["La", "2a", 0, 0, 0], ["La", "4i", 0, 0, 0.1991], ["La", "4i", 0, 0, 0.3885], ["Te", "2d", 0.5, 0, 0.5], ["S", "4j", 0.5, 0, 0.1007], ["S", "4j", 0.5, 0, 0.295]], "relaxed_in": "r²SCAN+rVV10", "starting_structure": "a calculated one from the Alexandria database"}, "values": {"filled_shells": {"La 5d": {"electrons_per_atom": 2.1, "centre_eV": null, "lower_mark_eV": null, "upper_mark_eV": -0.3}, "La 4f": {"electrons_per_atom": 0.2, "centre_eV": -2.31, "lower_mark_eV": -4.8, "upper_mark_eV": -0.1}, "Te 5s": {"electrons_per_atom": 1.5, "centre_eV": -12.25, "lower_mark_eV": -12.5, "upper_mark_eV": -11.9}, "Te 5p": {"electrons_per_atom": 4.2, "centre_eV": -4.06, "lower_mark_eV": -5.2, "upper_mark_eV": -3.2}, "S 3p": {"electrons_per_atom": 4.5, "centre_eV": -4.6, "lower_mark_eV": -5.4, "upper_mark_eV": -3.9}}, "states_at_the_fermi_level_per_eV_per_atom": 0.57, "mean_states_per_eV_per_atom_in_ranges_from_the_fermi_level": {"−1.5 to 0 eV": 0.32, "−0.3 to 0 eV": 0.52, "0 to 0.3 eV": 0.59, "0 to 1.5 eV": 1.06}, "shares_at_the_fermi_level_percent": {"La 5d": 71, "La 4f": 17, "S 3p": 5, "Te 5p": 1, "the rest": 6}, "states_at_the_fermi_level_per_eV_per_atom_of_its_element": {"La 5d": 0.8, "La 4f": 0.2, "Te 5s": 0.003, "Te 5p": 0.072, "S 3p": 0.064}}, "ground_state": {"method": "r²SCAN+rVV10", "program": "our DFT code", "energy_above_hull_meV_per_atom": 53, "magnetic_order": "none"}, "notes_on_the_results": {"notes": ["Part of La 5d lies far down, among the s bands, which pull its lower mark down to −9.3 eV, and can pull its centre too, which comes out at −3.32 eV, so neither is given as a value.", "Within 1.5 eV of the Fermi level the density of states, per eV and atom and averaged over about 0.1 eV, is highest (3.84) at the upper end of that range. Within 1.5 eV of the Fermi level it is lowest (0.12) at the lower end of that range."]}, "run_times": {"this_property": ["Our DFT code, r²SCAN+rVV10 single point with density of states (10 atoms, 9×9×9 k-mesh, 16×16×16 k-mesh for the density of states): 83 s on 16 vCPUs (AMD EPYC)."]}}